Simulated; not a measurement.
{"formula": "Ba2IrNSe", "space_group": "P4/mmm", "property": "orbital make-up of the electronic states", "method": {"name": "r²SCAN+rVV10, with Löwdin's projections of the states", "program": "our DFT code", "known_error": "In our tests on 61 crystals, our DFT code and VASP agreed within 0.05 eV on a centre and 1 point on a share nine times in ten, but another choice of orbitals often changes a share by 10 to 60% of itself, and typically moves a centre by 0.1 eV, or by 0.3 for an early metal's d and 0.7 for a metal's p."}, "notes": ["Our DFT code projects the states on free atoms' orbitals, made orthogonal by Löwdin's method, and our own script averages over energy, so counts and shares are approximate.", "A shell's centre is the mean energy of the middle 80% of its filled states, over all its element's atoms, and its marks are the means around their 10% and 90% points. Its count includes its share of the bonds, so a formally empty shell has one too.", "What a shell has below the lowest energy that is counted, as in the 2s bands of N, O and F, is left out, so its count can be short.", "Energies are from the Fermi level, and states are counted down to −12 eV, or −17 for Ba 5p. A shell may have gaps between its marks, so its centre is a mean and needn't be a level. Weight in a distant band can pull a mark far out, and the centre too.", "Densities of states are of both spins, and are converged to about 5%, except beside narrow peaks and in dips. Those at the Fermi level are averaged over about 0.1 eV, so beside a steep edge they take in its tail.", "The rest of the states lies in shells that aren't named, such as most elements' outer s, or in no orbital, as between the atoms. Most metals' empty p shells aren't projected on, so their neighbours' counts and shares take in part of that weight.", "The empty d shell of Ba is projected on for the shares, and not for the counts.", "The d shell of Ba is wide enough to take in part of the neighbours' states, so its weight at the Fermi level can be too high.", "These states are calculated without spin–orbit coupling, which would split Ba 5p, Ir 5d and Se 4p."], "values": {"filled_shells": {"Ba 5p": {"electrons_per_atom": 6.0, "centre_eV": -13.3, "lower_mark_eV": -14.0, "upper_mark_eV": -12.6}, "Ir 5d": {"electrons_per_atom": 7.7, "centre_eV": -2.4, "lower_mark_eV": -5.5, "upper_mark_eV": -1.1}, "N 2p": {"electrons_per_atom": 4.2, "centre_eV": -4.6, "lower_mark_eV": -7.2, "upper_mark_eV": -1.9}, "Se 4p": {"electrons_per_atom": 5.3, "centre_eV": -2.05, "lower_mark_eV": -3.0, "upper_mark_eV": -0.9}}, "states_at_the_fermi_level_per_eV_per_atom": 0.15, "mean_states_per_eV_per_atom_in_ranges_from_the_fermi_level": {"−1.5 to 0 eV": 0.52, "−0.3 to 0 eV": 0.16, "0 to 0.3 eV": 0.16, "0 to 1.5 eV": 0.2}, "shares_at_the_fermi_level_percent": {"Ir 5d": 48, "N 2p": 26, "Ba 5d": 16, "Se 4p": 3, "the rest": 6}, "states_at_the_fermi_level_per_eV_per_atom_of_its_element": {"Ba 5d": 0.062, "Ir 5d": 0.36, "N 2p": 0.2, "Se 4p": 0.021}}, "structure": {"cell": {"a": 5.748, "c": 3.763}, "sites": [["Ba", "2e", 0, 0.5, 0.5], ["Ir", "1a", 0, 0, 0], ["N", "1b", 0, 0, 0.5], ["Se", "1c", 0.5, 0.5, 0]], "relaxed_in": "r²SCAN+rVV10", "starting_structure": "a calculated one from the Alexandria database"}, "ground_state": {"method": "r²SCAN+rVV10", "program": "our DFT code", "energy_above_hull_meV_per_atom": 88, "magnetic_order": "none"}, "notes_on_the_results": {"notes": ["Within 1.5 eV of the Fermi level the density of states, per eV and atom and averaged over about 0.1 eV, is highest (1.08) at the lower end of that range. Within 1.5 eV of the Fermi level it is lowest (0.15) at the Fermi level."]}, "run_times": {"this_property": ["Our DFT code, r²SCAN+rVV10 single point with density of states, 2 runs (5 atoms, 360 k-points, 2,592-point k-mesh for the density of states): 7 to 16 s each on 16 vCPUs.", "Of these, the runs added for the analysis of the shells (methods run: r²SCAN+rVV10) used 1.9 vCPU-minutes.", "Of these, the runs added for the analysis of the Fermi level (methods run: r²SCAN+rVV10) used 4.3 vCPU-minutes.", "A calculation may also rest on runs that weren't added for it."]}}